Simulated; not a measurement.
{"formula": "Ti(SO4)2", "space_group": "C2/m", "property": "spin–orbit splittings at the band edges", "method": {"name": "r²SCAN with spin–orbit coupling", "program": "dft", "known_error": "In our tests on 11 semiconductors with no atom heavier than tellurium, r²SCAN's split-off energies were typically 5% under the measured ones (in Carrier and Wei, arXiv:cond-mat/0403409), while its gaps are usually too narrow, and its spin splittings have had only one test against measurement (Sakano et al., arXiv:1205.3005)."}, "notes": ["The bands, and so the gap, were made self-consistent with spin–orbit coupling, with no atom moved.", "The crystal has an inversion, which with time reversal keeps every level twofold, so no band's spins are split.", "Coordinates of k are in the reciprocal axes of the conventional cell.", "The remaining notes are on the crystal's structure and ground state.", "The gap in r²SCAN+rVV10 is typically 20 to 30% too narrow, by our tests."], "caution": "The crystal's structure or ground state is in some doubt; see the notes after the results.", "structure": {"cell": {"a": 9.361, "b": 6.48, "c": 4.623, "beta": 98.99}, "sites": [["Ti", "2a", 0, 0, 0], ["S", "4i", 0.1976, 0, 0.6615], ["O", "4i", 0.1537, 0, 0.3361], ["O", "4i", 0.35, 0, 0.7385], ["O", "8j", 0.1205, 0.1786, 0.7847]], "relaxed_in": "r²SCAN+rVV10", "starting_structure": "a calculated one from the Alexandria database"}, "values": {"r²SCAN_gap_without_the_coupling_eV": 2.53, "r²SCAN_gap_with_the_coupling_eV": 2.53, "valence_top_at": "Γ", "conduction_bottom_at": "zone-boundary point k = (0, 0, 0.5)", "valence_spin_splitting_meV": 0, "valence_spin_splitting_coefficient_α_eV_Å": 0, "conduction_spin_splitting_meV": 0, "conduction_spin_splitting_coefficient_α_eV_Å": 0}, "ground_state": {"method": "r²SCAN+rVV10", "program": "dft", "energy_above_hull_meV_per_atom": 106, "magnetic_order": "none"}, "notes_on_the_results": {"notes": ["Without the coupling, neither edge is a threefold level that lies clear of the other bands, so no split-off energy is given.", "The remaining notes are on the crystal's structure and ground state.", "The crystal's relaxation moved far from the starting structure.", "The crystal lies 106 meV per atom above another structure of this formula, one from our own calculations in space group P-3."]}, "run_times": {"this_property": ["r²SCAN single point, 2 runs (11 atoms): 5 s (64 k-points) and 11 s (288 k-points) on 4 vCPUs (AMD EPYC).", "r²SCAN single point with band energies (11 atoms, 64 k-points, bands at 142 k-points): 7 s on 16 vCPUs (Intel Xeon).", "r²SCAN single point with band energies, 2 runs (11 atoms, 64 k-points): 6 s (bands at 21 k-points) and 7 s (bands at 34 k-points) on 4 vCPUs (AMD EPYC).", "r²SCAN+SOC single point with band energies (11 atoms, 64 k-points, with a search for the band edges over many further k-points): 6 s on 16 vCPUs (Intel Xeon).", "Together these used 5.4 vCPU-minutes."]}}